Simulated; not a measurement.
{"formula": "NiCu5", "space_group": "C2/m", "property": "relaxed structure and formation energy", "method": {"name": "r²SCAN", "program": "dft", "known_error": "On alloys and other crystals with few anions or none in our tests, it missed measured formation enthalpies by 0.05 eV per atom and volumes by 1.5% on average. Its competing phases and elements may have used any of our builds. Put on one zero, their energies agreed within 0.13 meV per atom in nine of ten, but about one magnetic run in fifty ended in another state."}, "notes": ["A learned potential took the relaxation's first steps, and DFT finished it. No distortion of lower symmetry was looked for, except any that an order of spins or orbitals brings, so the crystal may be unstable against one.", "The hull is built from a list of measured and predicted phases of these elements, in the same method. Most of those were relaxed by a learned potential and then loosely by DFT, which in a few left the potential's cell as it was.", "In our tests the cohesive energies of 22 transition metals missed by 0.4 eV per atom on average, and a compound carries its elements' errors in proportion.", "The states at the Fermi level are averaged over about 0.1 eV.", "A label such as Cu1 counts that element's sites, in the structure's order.", "The formation energy is relative to ferromagnetic fcc Ni and fcc Cu."], "values": {"formation_energy_eV_per_atom": 0.017, "energy_above_hull_meV_per_atom": 17, "cohesive_energy_eV_per_atom": 4.0, "band_gap_eV": 0.0, "states_at_fermi_level_per_eV_per_atom": 0.4, "unenhanced_sommerfeld_coefficient_mJ_per_K2_per_mol_of_atoms": 0.94, "density_g_per_cm3": 9.28, "volume_Å3_per_atom": 11.22, "magnetic_order": "none", "dimensions_of_bonding": 3, "is_polar": false, "nearest_neighbours_Å": {"Cu–Cu": 2.5, "Ni–Cu": 2.51}, "neighbours": {"Ni": "12 Cu (10 at 2.51 and 2 at 2.52 Å) [cuboctahedron]", "Cu1": "10 Cu (4 at 2.50, 4 at 2.51 and 2 at 2.53 Å) and 2 Ni at 2.52 Å [cuboctahedron]", "Cu2": "9 Cu (4 at 2.51 and 5 at 2.52 Å) and 3 Ni at 2.51 Å [cuboctahedron]", "Cu3": "10 Cu (3 at 2.50, 6 at 2.52 and 1 at 2.53 Å) and 2 Ni at 2.51 Å [cuboctahedron]"}, "lowest_mixture_of_other_formulas": [{"formula": "Cu", "share_of_atoms": 0.833}, {"formula": "Ni", "share_of_atoms": 0.167}], "energy_above_that_mixture_meV_per_atom": 17}, "structure": {"cell": {"a": 4.343, "b": 7.549, "c": 4.348, "beta": 109.14}, "sites": [["Ni", "2a", 0, 0, 0], ["Cu", "2d", 0, 0.5, 0.5], ["Cu", "4g", 0, 0.3331, 0], ["Cu", "4h", 0, 0.1653, 0.5]], "relaxed_in": "r²SCAN", "before_relaxation": {"source": "a calculated one from the Alexandria database", "space_group": "C2/m", "cell": {"a": 4.387, "b": 7.716, "c": 4.382, "beta": 108.91}, "sites": [["Ni", "2a", 0, 0, 0], ["Cu", "2d", 0, 0.5, 0.5], ["Cu", "4g", 0, 0.3332, 0], ["Cu", "4h", 0, 0.1652, 0.5]]}}, "notes_on_the_results": {"notes": ["Another structure of this formula, one from Alexandria in space group Cmmm, lies 2 meV per atom below the crystal, which counts as a tie, and has nearly the same volume.", "No lower state came from starting with parallel or opposed spins."]}, "run_times": {"relaxation_and_ground_state": ["The learned potential PET-OMat, first guess at the structure, which DFT may not use (6 atoms): 10 s on 4 vCPUs (AMD EPYC).", "r²SCAN single point, 6 runs (6 atoms): from 13 s (8×8×8 k-mesh, light settings) to 36 s (1,440 k-points) on 4 vCPUs (AMD EPYC), summing to 2.0 min.", "r²SCAN single point, 4 runs (12 atoms, 256 k-points, spin-polarised, light settings): 13 to 23 s each on 16 vCPUs (AMD EPYC), summing to 65 s.", "r²SCAN relaxation, 2 runs (6 atoms, 5 steps): 9 s (576 k-points) and 18 s (1,440 k-points) on 16 vCPUs (AMD EPYC).", "r²SCAN single point with band energies (6 atoms, 9×9×9 k-mesh, bands at 940 k-points): 14 s on 16 vCPUs (AMD EPYC).", "Together these used 37 vCPU-minutes."]}}